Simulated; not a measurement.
{"material": "amorphous SiO₂/largely crystalline HfO₂ with an oxide layer of 75% Ga and 25% Tl", "family": "dipole layers between amorphous silica and largely crystalline hafnia", "design": {"dopant": "Tl", "codopant": "Ga", "share": 75}, "added_cations_1e14_per_cm2": {"Ga": 5.44, "Tl": 1.81}, "method": "Learned potentials made this structure. NEP89 quenched the two films, and PET-MAD relaxed them, and then, with every mass set to 25 u, melted the middle of the stack at 5000 K, held it at 3200 K for 4.5 ps, cooled it to 1400 K in 9 ps and then to 100 K, and relaxed it. r²SCAN at 500 eV (PAW, Γ point, dipole correction) then relaxed it for up to 12 steps, towards 0.12 eV/Å. Atoms tagged 0 stayed where the potentials put them, and those tagged 2 moved as one body. The undoped stacks' and crystalline oxides' values were calculated beforehand in the DFT code, with the same PAW files. A threshold shift is the vacuum step of a blank, which is the same stack with a layer of HfO₂, less this stack's.", "check_against_measurements": "This method missed its check: for six elements, differences between mean shifts were 0.32 V off, where 0.25 was allowed and predicting no change gives 0.44. That supports a large change's direction, and not its size. The other quantities are unchecked. No measured shift was compared for Ga. No measured shift was compared for Tl.", "limits": "There is no silicon channel, gate metal or fixed charge, and the layer was put at the interface by hand. The potentials have no explicit long-range electrostatics. PET-MAD's energies favour large dipoles more than r²SCAN's do, so it probably exaggerates differences between layers. The slab's free faces can set its gap. The melt's height is fixed by an assumed volume for each oxide, which the added thickness mostly repeats.", "note": "This is one small glass. Its step scatters from glass to glass by 0.6 to 1.2 V, depending on the layer, so only the mean of many is a prediction. A state's shares are as the DFT code divides it among the atoms, and another division would give other shares.", "zero_of_the_shifts": "The blank only adds HfO₂ to HfO₂, which should shift nothing, yet its vacuum step lies 0.26 ± 0.05 V from that of the stack with no layer, for an unknown cause. So the zero of these shifts is unsure by about that much, and those from the blank were mostly more negative than the measured ones.", "threshold_shift_of_all_cells_V": {"mean": -0.435, "standard_error": 0.077, "cells": 125, "mean_from_the_stack_with_no_layer": -0.174}, "r2SCAN": {"vacuum_step_hafnia_less_silica_eV": -0.649, "slab_gap_eV": 4.009, "highest_filled_state_shares": {"O": 0.63, "Si": 0.0, "Hf": 0.03, "Ga": 0.02, "Tl": 0.32}, "lowest_empty_state_shares": {"O": 0.43, "Si": 0.0, "Hf": 0.51, "Ga": 0.02, "Tl": 0.04}, "threshold_shift_V": -1.127, "largest_force_left_eV_per_angstrom": 0.07, "dopants": {"Ga": {"effective_coordination_number": 4.22, "oxygen_bond_angstrom": 1.872, "share_of_its_oxygens_on_Si": 0.29, "share_of_its_oxygens_on_Hf": 0.71}, "Tl": {"effective_coordination_number": 6.26, "oxygen_bond_angstrom": 2.859, "share_of_its_oxygens_on_Si": 0.71, "share_of_its_oxygens_on_Hf": 0.21}}, "Si_O_Si_bridges": 43, "oxygens_on_one_Si": 10, "O_O_bonds": 0}, "structure_from_the_learned_potentials": {"cell_angstrom": [10.5, 10.5, 29.0], "elements": "O O Si O Si Si Si O O O O Si O O O O O O O Si O Si O Si O Si Si O O Si O Si O O O O O Si O O Si O Si Si O O Si O O O O Si Si O O O Si O Si O O O O O O O O Si O Si Si O O O O O Hf O O Hf Hf Hf O O Hf O O O O O Hf O O Hf Hf Hf Hf O O O O O Hf O Hf O O O Hf O O O O O O O Hf Hf Hf Hf Hf O Hf Hf O O O O O O Hf O O Hf O O O Hf O O Hf O O O Ga O Ga O O O Ga O Tl O Ga Ga Ga Tl O O O O", "tags": "101011100100100101101010100100100100001110111010000001001110011101100010112121111111211222211212121111211221211222221111112121111111211112211111111111111111111111", "positions_angstrom": [[3.785, 1.474, 10.074], [4.858, 1.587, 7.646], [4.954, 6.873, 9.589], [4.294, 5.002, 6.724], [0.804, 3.497, 11.442], [3.302, 1.791, 11.616], [3.008, 0.143, 13.981], [9.667, 4.363, 6.129], [8.791, 8.791, 8.272], [1.751, 2.176, 11.392], [9.619, 6.216, 7.792], [8.195, 3.984, 6.75], [3.956, 6.037, 10.563], [8.882, 0.385, 5.177], [7.023, 5.058, 6.393], [10.294, 3.38, 10.171], [2.601, 3.229, 5.913], [3.998, 2.907, 12.592], [7.911, 2.339, 10.633], [2.325, 1.642, 6.014], [1.314, 4.14, 17.123], [7.65, 1.052, 6.023], [3.496, 0.393, 12.42], [9.894, 7.629, 8.528], [4.879, 4.228, 14.951], [5.708, 5.776, 6.981], [1.197, 8.036, 6.253], [1.388, 6.904, 14.637], [0.794, 8.129, 7.85], [0.125, 5.529, 6.698], [5.612, 8.031, 10.539], [8.999, 10.402, 8.278], [2.305, 1.253, 7.617], [3.97, 0.615, 15.169], [0.942, 1.291, 5.271], [7.701, 0.554, 7.575], [5.988, 5.991, 8.569], [3.509, 1.893, 8.523], [7.128, 10.182, 11.167], [8.051, 7.672, 10.939], [2.819, 5.922, 11.725], [0.524, 9.231, 5.4], [6.858, 8.572, 11.518], [3.762, 3.993, 13.804], [0.069, 3.45, 12.875], [8.339, 3.732, 8.346], [1.588, 8.063, 13.557], [3.242, 3.494, 8.533], [4.696, 9.592, 7.089], [5.389, 7.23, 6.32], [7.774, 2.646, 5.97], [4.857, 0.524, 6.388], [4.173, 8.086, 6.997], [8.393, 5.081, 10.56], [3.883, 7.493, 8.491], [3.593, 0.827, 5.405], [8.697, 3.614, 9.927], [3.542, 5.41, 13.071], [9.1, 6.474, 11.082], [1.544, 5.079, 7.358], [6.196, 0.616, 5.49], [9.203, 0.779, 12.394], [1.718, 4.834, 11.247], [10.232, 7.15, 10.051], [0.556, 6.672, 5.632], [9.299, 0.341, 9.787], [2.129, 7.366, 12.118], [10.387, 0.167, 5.757], [2.803, 8.039, 6.136], [2.924, 4.26, 7.128], [8.35, 0.789, 11.051], [10.269, 0.291, 7.368], [5.09, 2.708, 20.232], [8.51, 1.095, 21.022], [6.054, 4.483, 21.999], [9.803, 1.408, 15.061], [1.779, 6.229, 22.976], [4.985, 6.235, 20.541], [7.653, 4.158, 13.846], [1.464, 6.186, 19.26], [6.408, 6.509, 17.623], [1.448, 9.759, 19.245], [2.523, 9.497, 17.448], [8.451, 7.926, 20.894], [9.464, 0.98, 22.753], [7.562, 2.854, 19.427], [9.853, 2.79, 18.292], [6.052, 0.982, 22.006], [8.25, 2.73, 23.1], [3.108, 7.981, 22.937], [6.942, 6.235, 21.381], [3.021, 7.839, 19.362], [9.909, 6.186, 18.174], [1.779, 9.726, 22.979], [4.051, 7.976, 21.122], [6.942, 2.731, 21.381], [1.417, 2.779, 18.981], [8.248, 6.224, 23.096], [9.251, 7.308, 15.333], [0.54, 7.927, 19.76], [0.527, 1.071, 19.725], [5.307, 8.334, 17.571], [9.466, 4.481, 22.741], [7.31, 9.52, 15.601], [6.181, 2.489, 18.011], [3.104, 0.978, 22.927], [0.027, 2.722, 22.037], [4.954, 9.726, 20.597], [6.942, 9.732, 21.384], [8.498, 4.503, 21.031], [2.508, 6.118, 21.116], [8.247, 9.726, 23.106], [0.026, 6.228, 22.04], [0.026, 9.726, 22.049], [6.051, 7.982, 22.008], [0.739, 4.476, 23.813], [3.977, 4.472, 21.023], [3.979, 0.989, 21.026], [3.444, 0.798, 17.115], [9.038, 4.49, 19.078], [3.29, 4.508, 16.861], [1.618, 1.716, 17.052], [9.464, 7.981, 22.749], [0.752, 2.72, 15.478], [3.106, 4.482, 22.925], [7.31, 5.783, 19.315], [5.304, 0.614, 17.841], [2.98, 4.489, 19.055], [9.938, 9.727, 18.469], [6.792, 4.249, 17.056], [0.168, 6.267, 16.087], [2.475, 9.763, 21.091], [0.738, 0.981, 23.823], [9.043, 0.998, 19.029], [4.44, 6.059, 17.297], [6.783, 8.295, 13.096], [0.454, 4.47, 19.831], [1.778, 2.727, 22.974], [0.738, 7.975, 23.821], [7.445, 10.077, 19.447], [6.808, 9.742, 17.486], [2.962, 1.024, 19.188], [7.679, 1.234, 17.402], [2.569, 2.771, 21.074], [9.243, 8.042, 19.106], [9.654, 6.184, 12.548], [10.409, 0.317, 13.693], [6.707, 6.527, 15.606], [10.13, 4.511, 15.258], [4.244, 2.835, 17.28], [6.646, 4.716, 15.193], [7.809, 7.967, 17.93], [7.26, 1.314, 14.419], [2.79, 9.043, 14.09], [3.502, 7.815, 17.576], [9.347, 4.674, 13.546], [7.626, 7.95, 14.728], [1.783, 9.348, 10.362], [1.627, 1.039, 14.129], [0.358, 9.082, 13.22], [2.53, 3.669, 14.846], [1.959, 6.647, 17.288]]}, "structure_after_r2SCAN": {"cell_angstrom": [10.5, 10.5, 29.0], "elements": "O O Si O Si Si Si O O O O Si O O O O O O O Si O Si O Si O Si Si O O Si O Si O O O O O Si O O Si O Si Si O O Si O O O O Si Si O O O Si O Si O O O O O O O O Si O Si Si O O O O O Hf O O Hf Hf Hf O O Hf O O O O O Hf O O Hf Hf Hf Hf O O O O O Hf O Hf O O O Hf O O O O O O O Hf Hf Hf Hf Hf O Hf Hf O O O O O O Hf O O Hf O O O Hf O O Hf O O O Ga O Ga O O O Ga O Tl O Ga Ga Ga Tl O O O O", "tags": "101011100100100101101010100100100100001110111010000001001110011101100010112121111111211222211212121111211221211222221111112121111111211112211111111111111111111111", "positions_angstrom": [[3.775, 1.441, 10.046], [4.858, 1.587, 7.646], [4.934, 6.849, 9.563], [4.294, 5.002, 6.724], [0.764, 3.492, 11.401], [3.25, 1.768, 11.557], [2.903, 0.091, 13.87], [9.667, 4.363, 6.129], [8.791, 8.791, 8.272], [1.702, 2.169, 11.328], [9.619, 6.216, 7.792], [8.195, 3.984, 6.75], [3.94, 5.964, 10.482], [8.882, 0.385, 5.177], [7.023, 5.058, 6.393], [10.238, 3.379, 10.153], [2.601, 3.229, 5.913], [3.964, 2.901, 12.475], [7.845, 2.362, 10.604], [2.325, 1.642, 6.014], [1.082, 4.346, 16.803], [7.65, 1.052, 6.023], [3.406, 0.351, 12.321], [9.894, 7.629, 8.528], [4.793, 4.202, 14.809], [5.708, 5.776, 6.981], [1.197, 8.036, 6.253], [1.27, 6.818, 14.4], [0.794, 8.129, 7.85], [0.125, 5.529, 6.698], [5.551, 8.034, 10.476], [8.999, 10.402, 8.278], [2.305, 1.253, 7.617], [3.904, 0.599, 15.001], [0.942, 1.291, 5.271], [7.701, 0.554, 7.575], [5.988, 5.991, 8.569], [3.509, 1.893, 8.523], [7.04, 10.208, 11.008], [8.005, 7.713, 10.821], [2.783, 5.921, 11.62], [0.524, 9.231, 5.4], [6.798, 8.609, 11.394], [3.689, 3.993, 13.665], [0.002, 3.456, 12.829], [8.339, 3.732, 8.346], [1.508, 8.023, 13.388], [3.242, 3.494, 8.533], [4.696, 9.592, 7.089], [5.389, 7.23, 6.32], [7.774, 2.646, 5.97], [4.857, 0.524, 6.388], [4.173, 8.086, 6.997], [8.344, 5.102, 10.53], [3.883, 7.493, 8.491], [3.593, 0.827, 5.405], [8.648, 3.627, 9.922], [3.512, 5.43, 12.965], [9.039, 6.514, 11.023], [1.544, 5.079, 7.358], [6.196, 0.616, 5.49], [9.072, 0.731, 12.355], [1.667, 4.826, 11.192], [10.221, 7.157, 10.045], [0.556, 6.672, 5.632], [9.285, 0.378, 9.774], [2.102, 7.375, 11.953], [10.387, 0.167, 5.757], [2.803, 8.039, 6.136], [2.924, 4.26, 7.128], [8.266, 0.804, 10.991], [10.269, 0.291, 7.368], [4.906, 2.786, 19.926], [8.318, 1.156, 20.724], [5.861, 4.553, 21.694], [9.692, 1.416, 14.93], [1.586, 6.3, 22.671], [4.793, 6.306, 20.223], [7.449, 4.217, 13.529], [1.264, 6.286, 19.007], [6.198, 6.575, 17.349], [1.254, 9.828, 18.966], [2.31, 9.61, 17.165], [8.256, 7.991, 20.584], [9.271, 1.051, 22.449], [7.399, 2.901, 19.145], [9.674, 2.861, 17.982], [5.86, 1.053, 21.702], [8.057, 2.801, 22.796], [2.916, 8.051, 22.633], [6.749, 6.305, 21.076], [2.839, 7.935, 19.065], [9.692, 6.293, 17.926], [1.586, 9.797, 22.675], [3.863, 8.051, 20.827], [6.75, 2.802, 21.077], [1.196, 2.856, 18.747], [8.055, 6.295, 22.792], [9.183, 7.446, 15.156], [0.343, 8.015, 19.504], [0.318, 1.136, 19.447], [5.088, 8.418, 17.231], [9.273, 4.551, 22.436], [7.193, 9.616, 15.364], [5.997, 2.558, 17.751], [2.912, 1.049, 22.622], [-0.165, 2.793, 21.733], [4.771, 9.796, 20.291], [6.75, 9.803, 21.08], [8.306, 4.571, 20.724], [2.329, 6.195, 20.819], [8.055, 9.797, 22.802], [-0.166, 6.298, 21.736], [-0.166, 9.797, 21.744], [5.859, 8.053, 21.703], [0.546, 4.546, 23.509], [3.794, 4.546, 20.73], [3.795, 1.048, 20.737], [3.268, 0.912, 16.896], [8.827, 4.556, 18.765], [3.099, 4.574, 16.636], [1.494, 1.92, 16.827], [9.272, 8.051, 22.445], [0.556, 2.835, 15.239], [2.914, 4.553, 22.621], [7.102, 5.842, 19.03], [5.108, 0.695, 17.641], [2.778, 4.559, 18.763], [9.746, 9.791, 18.165], [6.699, 4.32, 16.824], [0.026, 6.288, 15.881], [2.296, 9.827, 20.801], [0.546, 1.051, 23.518], [8.853, 1.065, 18.726], [4.239, 6.139, 16.978], [6.709, 8.336, 12.956], [0.242, 4.557, 19.535], [1.585, 2.798, 22.669], [0.545, 8.045, 23.516], [7.263, 10.152, 19.15], [6.586, 9.814, 17.216], [2.753, 1.079, 18.931], [7.472, 1.303, 17.108], [2.377, 2.848, 20.774], [9.051, 8.104, 18.788], [9.58, 6.227, 12.488], [10.31, 0.264, 13.623], [6.619, 6.564, 15.366], [9.823, 4.548, 15.093], [4.082, 2.917, 17.053], [6.545, 4.752, 14.964], [7.571, 8.039, 17.66], [7.131, 1.391, 14.268], [2.689, 8.99, 13.996], [3.29, 7.923, 17.262], [9.169, 4.68, 13.361], [7.55, 8.021, 14.57], [1.561, 9.491, 10.391], [1.524, 0.976, 14.016], [0.313, 9.075, 13.008], [2.404, 3.679, 14.63], [1.75, 6.787, 17.052]]}, "run_times": ["melt and quench of 2 cells with the learned potential PET-MAD, 64 runs (162 atoms): 3,101 to 7,456 s each on 4 vCPUs (AMD EPYC, Intel Xeon).", "r²SCAN relaxation, 126 runs (162 atoms): 112 to 1,014 s each on 16 vCPUs (AMD EPYC, Intel Xeon).", "HSE06 single point, 4 runs (162 atoms): 435 to 557 s each on 16 vCPUs (AMD EPYC)."]}